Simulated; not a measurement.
{"formula": "Ti2Pt3Cu4", "space_group": "C2/m", "property": "Bader charges", "method": {"name": "r²SCAN, with Bader's analysis of the density", "program": "our DFT code", "known_error": "In our tests on over 100 crystals, our DFT code's and VASP's mean charges of an element differed by 0.01 e in the median, and by about 0.3 e at most, in perchlorates, where our DFT code's match a calculation with all the electrons."}, "notes": ["Sites are numbered by element in the order of the structure's list, and are given only where an element's atoms differ by 0.05 e or more.", "A Bader charge is not an oxidation state: in a salt it's usually smaller, and in an alloy it also counts how the atoms share the space.", "Our own script averages the atoms' charges, and gives any maximum of the density on a bond between two like atoms of a non-metal or metalloid to those atoms.", "Electrons between the atoms, as in an electride, count as an atom's unless the density has a maximum there.", "The values leave out spin–orbit coupling."], "structure": {"cell": {"a": 8.668, "b": 3.742, "c": 8.148, "beta": 111.4}, "sites": [["Ti", "4i", 0.3327, 0, 0.772], ["Pt", "2a", 0, 0, 0], ["Pt", "4i", 0.3292, 0, 0.4311], ["Cu", "4i", 0.0064, 0, 0.6736], ["Cu", "4i", 0.3327, 0, 0.1049]], "relaxed_in": "r²SCAN", "starting_structure": "a calculated one from the Alexandria database"}, "values": {"mean_charges_e": {"Ti": 1.58, "Pt": -1.01, "Cu": -0.03}, "charges_of_unlike_sites_e": {"Pt1": -1.2, "Pt2": -0.91, "Cu1": 0.05, "Cu2": -0.11}, "mean_basin_volumes_Å3": {"Ti": 9.1, "Pt": 19.0, "Cu": 12.0}}, "ground_state": {"method": "r²SCAN", "program": "our DFT code", "energy_above_hull_meV_per_atom": 56, "magnetic_order": "none"}, "run_times": {"this_property": ["Our DFT code, r²SCAN single point with Bader charges (9 atoms, 800 k-points): 22 s on 16 vCPUs (AMD EPYC)."]}}